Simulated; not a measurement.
{"formula": "Ti5Co4Ag", "space_group": "P4/mmm", "property": "plasma frequency and Fermi velocity", "method": {"name": "r²SCAN", "program": "The DFT code and BoltzTraP2 26.3.1", "known_error": "In our tests on 28 metals, its plasma frequencies missed the measured ones by 13% in the median and were mostly too high, most of all in the magnets Fe and FeSn, at 1.7 and 2.6 times the measured."}, "notes": ["BoltzTraP2 interpolated the bands from 952 irreducible k-points. The sums over the Fermi surface are at 300 K, without spin–orbit coupling. The plasma frequency is Drude's, unscreened. All electrons are taken to have one mean free path λ, which isn't calculated. Correlations that make electrons heavier are left out.", "These are the figures of the magnetic order that is given, and can change much with that order.", "The remaining notes are on the crystal's structure and ground state.", "r²SCAN puts the magnetic metals Cr, Fe and Co too low in energy beside many of their compounds, so one that has been made can seem unstable, most of all where that element is among its competing phases.", "r²SCAN can give a metal moments that are too large, or that the real one lacks, and can choose the wrong order."], "values": {"plasma_frequency_eV": 3.43, "rms_fermi_velocity_1e5_m_per_s": 3.25, "resistivity_times_mean_free_path_1e-16_ohm_m2": 14.8, "lowest_plasma_frequency_eV": 2.82, "highest_plasma_frequency_eV": 3.69, "resistivity_times_mean_free_path_along_best_axis_1e-16_ohm_m2": 12.6, "resistivity_times_mean_free_path_along_worst_axis_1e-16_ohm_m2": 23.1, "spin_polarisation_of_current_percent": 59}, "structure": {"cell": {"a": 2.964, "c": 16.07}, "sites": [["Ti", "1a", 0, 0, 0], ["Ti", "2g", 0, 0, 0.1874], ["Ti", "2g", 0, 0, 0.3748], ["Co", "2h", 0.5, 0.5, 0.0933], ["Co", "2h", 0.5, 0.5, 0.2784], ["Ag", "1d", 0.5, 0.5, 0.5]], "relaxed_in": "r²SCAN", "starting_structure": "a calculated one from the Alexandria database"}, "ground_state": {"method": "r²SCAN", "program": "dft", "energy_above_hull_meV_per_atom": 45, "magnetic_order": "ferromagnetic"}, "notes_on_the_results": {"notes": ["The plasma frequency is 3.69 eV in the ab plane and 2.82 along c, with a root mean square of 3.43.", "The resistivity times λ is 12.6 × 10⁻¹⁶ Ω m² in the ab plane and 23.1 along c, with a harmonic mean of 14.8.", "The mean plasma frequency is 3.05 eV for the majority spin and 1.56 eV for the minority spin, which add in squares. In these sums the two spins have 0.48 and 0.12 states per eV and atom, with root-mean-square velocities of 3.24 and 3.31 × 10⁵ m/s. With one relaxation time, the current's spin polarisation is 59%, in favour of the majority spin."]}, "run_times": {"this_property": ["r²SCAN single point with band energies, 8 runs (10 atoms, 676 k-points, spin-polarised): from 18 s (bands at 63 k-points) to 40 s (bands at 366 k-points) on 16 vCPUs (AMD EPYC), summing to 4.1 min.", "BoltzTraP2, band interpolation and Boltzmann transport, 4 runs (10 atoms, 17 bands): from 6 s (63 irreducible k-points) to 15 s (952 irreducible k-points) on 4 vCPUs (AMD EPYC), summing to 37 s.", "Together these used 68 vCPU-minutes."]}}